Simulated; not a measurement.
{"formula": "C12H10Cu2N4O8", "space_group": "P2_1/c", "property": "electric field gradients and quadrupole couplings", "method": {"name": "r²SCAN+rVV10", "program": "dft", "known_error": "In our tests on 74 crystals, none a known magnet or with a U, 83 quadrupole couplings lay typically 10% from the measured ones, but small ones can be far off, and in four salts with nearly degenerate d orbitals Fe's Mössbauer splittings were mostly 1.6 to 3 times too large."}, "notes": ["The gradients are for atoms at rest. Vzz is the tensor's principal value of largest size. A coupling is the size of eQVzz/h, for the isotope's tabulated quadrupole moment Q (Stone, IAEA, INDC(NDS)-0833, 2021). A site's number counts its element's sites in the structure's order.", "The gradients are those of the magnetic state, whose order, uneven filling of the orbitals or slight distortion can give a site a gradient or an asymmetry that the structure's symmetry forbids. Where it makes a site's atoms differ, the largest is given. An NQR line leaves out the hyperfine field of that order, which would split it.", "Our tests had no ²H, and no ¹⁴N in a molecule. Where water or a CH₃, NH₃ or NH₄ group turns, a measured coupling is an average, and can be far smaller.", "The remaining notes are on the crystal's structure and ground state.", "r²SCAN binds monovalent Cu in oxides too weakly against divalent Cu and the metal, by about 0.1 eV for each Cu atom in our test against measurement. So it makes Cu₂O unstable against CuO and Cu, though the real one is stable.", "Without a U, the gap in r²SCAN+rVV10 of a compound with moments on an open d shell can be several times too narrow.", "r²SCAN+rVV10 can choose the wrong magnetic order, or give one to a crystal that really has none."], "caution": "Some of these results are doubtful; see the notes after them.", "values": {"sites": {"Cu": {"Vzz_1e21_V_per_m2": -13.4, "asymmetry": 0.47, "Vzz_axis": "towards a neighbouring O", "isotope": "63Cu", "quadrupole_coupling_size_MHz": 71.1, "highest_NQR_line_MHz": 36.8}, "C1": {"Vzz_1e21_V_per_m2": 2.37, "asymmetry": 0.67}, "C2": {"Vzz_1e21_V_per_m2": 3.97, "asymmetry": 0.46}, "C3": {"Vzz_1e21_V_per_m2": 3.95, "asymmetry": 0.84}, "C4": {"Vzz_1e21_V_per_m2": 4.0, "asymmetry": 0.53}, "C5": {"Vzz_1e21_V_per_m2": 4.34, "asymmetry": 0.67}, "C6": {"Vzz_1e21_V_per_m2": 3.19, "asymmetry": 0.19}, "O1": {"Vzz_1e21_V_per_m2": -13.2, "asymmetry": 0.46, "isotope": "17O", "quadrupole_coupling_size_MHz": 8.16, "highest_NQR_line_MHz": 2.36}, "O2": {"Vzz_1e21_V_per_m2": 8.82, "asymmetry": 0.91, "isotope": "17O", "quadrupole_coupling_size_MHz": 5.46, "highest_NQR_line_MHz": 1.47}, "O3": {"Vzz_1e21_V_per_m2": 9.79, "asymmetry": 0.65, "isotope": "17O", "quadrupole_coupling_size_MHz": 6.06, "highest_NQR_line_MHz": 1.7}, "O4": {"Vzz_1e21_V_per_m2": -13.5, "asymmetry": 0.18, "isotope": "17O", "quadrupole_coupling_size_MHz": 8.33, "highest_NQR_line_MHz": 2.48}, "N1": {"Vzz_1e21_V_per_m2": -5.78, "asymmetry": 0.09, "isotope": "14N", "quadrupole_coupling_size_MHz": 2.86, "highest_NQR_line_MHz": 2.2}, "N2": {"Vzz_1e21_V_per_m2": -5.87, "asymmetry": 0.07, "isotope": "14N", "quadrupole_coupling_size_MHz": 2.9, "highest_NQR_line_MHz": 2.23}, "H1": {"Vzz_1e21_V_per_m2": 2.56, "asymmetry": 0.04, "isotope": "2H", "quadrupole_coupling_size_MHz": 0.177, "highest_NQR_line_MHz": 0.134}, "H2": {"Vzz_1e21_V_per_m2": 2.51, "asymmetry": 0.07, "isotope": "2H", "quadrupole_coupling_size_MHz": 0.173, "highest_NQR_line_MHz": 0.133}, "H3": {"Vzz_1e21_V_per_m2": 2.6, "asymmetry": 0.03, "isotope": "2H", "quadrupole_coupling_size_MHz": 0.179, "highest_NQR_line_MHz": 0.136}, "H4": {"Vzz_1e21_V_per_m2": 2.86, "asymmetry": 0.07, "isotope": "2H", "quadrupole_coupling_size_MHz": 0.197, "highest_NQR_line_MHz": 0.152}, "H5": {"Vzz_1e21_V_per_m2": 2.77, "asymmetry": 0.04, "isotope": "2H", "quadrupole_coupling_size_MHz": 0.191, "highest_NQR_line_MHz": 0.145}}}, "structure": {"cell": {"a": 8.704, "b": 7.976, "c": 11.022, "beta": 115.2}, "sites": [["Cu", "4e", 0.0554, 0.1906, 0.2184], ["C", "4e", 0.091, 0.5105, 0.5227], ["C", "4e", 0.1212, 0.5744, 0.1538], ["C", "4e", 0.3078, 0.636, 0.4941], ["C", "4e", 0.3214, 0.1227, 0.4673], ["C", "4e", 0.3582, 0.0465, 0.178], ["C", "4e", 0.4215, 0.5612, 0.6111], ["O", "4e", 0.0372, 0.0519, 0.6536], ["O", "4e", 0.1049, 0.7174, 0.1976], ["O", "4e", 0.2498, 0.2418, 0.3834], ["O", "4e", 0.4353, 0.1433, 0.5808], ["N", "4e", 0.1405, 0.6094, 0.4496], ["N", "4e", 0.1915, 0.0704, 0.1338], ["H", "4e", 0.2178, 0.5656, 0.1141], ["H", "4e", 0.274, -0.0048, 0.4313], ["H", "4e", 0.3495, 0.7162, 0.4343], ["H", "4e", 0.4401, 0.1117, 0.2683], ["H", "4e", 0.4439, 0.0855, 0.8524]], "relaxed_in": "r²SCAN+rVV10", "starting_structure": "a measured one from the Crystallography Open Database"}, "ground_state": {"method": "r²SCAN+rVV10", "program": "dft", "energy_above_hull_meV_per_atom": 236, "magnetic_order": "antiferromagnetic"}, "notes_on_the_results": {"notes": ["By Löwdin's projections, Cu's d orbitals hold 9.30 electrons, and dxy + dx²−y² − (dxz + dyz)/2 − dz² is −0.57, with z along the axis of Vzz. These counts move charge from anions to cations, so they compare only between sites with like neighbours, and to about 0.03 electron. A positive imbalance makes Vzz more positive, but uneven p orbitals, which aren't counted, often outweigh it.", "Where the asymmetry is near 1, Vzz's sign and axis say little.", "The remaining notes are on the crystal's structure and ground state.", "Its volume ends 7% smaller than in the measured structure from which it began. The calculation leaves out thermal and zero-point expansion."]}, "run_times": {"this_property": ["r²SCAN+rVV10 single point with electric field gradients (72 atoms, 60 k-points, spin-polarised): 2.5 min on 16 vCPUs (AMD EPYC).", "r²SCAN+rVV10 single point (72 atoms, 60 k-points, spin-polarised): 3.5 min on 16 vCPUs (AMD EPYC).", "Together these used 96 vCPU-minutes."]}}